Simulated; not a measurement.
{"subject": "A step of wet etching: the Si–O bond of Si(OSiH₃)₂(OH)–OSiH₃, attacked in water by water, helped by H₂SO₄, with 3 further water molecules", "context": "The cluster is a free molecule that stands for one site of SiO₂, with no lattice to hold it. The etchant is met in hot sulfuric acid. Clusters and etchants are crossed systematically, so this needn't be a workable etch, and one step's rate isn't a film's etch rate.", "cluster_smiles": "O[Si:1](O[SiH3])(O[SiH3])[O:2][SiH3]", "etchant_smiles": "[OH2:3].OS(O)(=O)=O", "numbered_atoms": "1 is the centre, 2 leaves it, and 3 or an atom like it attacks. Protons on N, O, S and halogens are free to move, so the names are of the starting forms.", "total_charge": 0, "method": {"search": "A learned potential (OrbMol-v2), with a correction for the solvent that we fitted to DFT, searched at random for the complexes, intermediates and saddles, with protons passing directly or by way of the other molecules. It kept only paths on which the named etchant breaks the named bond, though a water may bind the centre too, and which leave the cluster's other bonds whole. So an attack by another of the molecules, on another bond or on a capping group may be faster. Most of that search ran on a quicker network that we taught to copy the potential, which then refined the lowest. All structures are closed shells, so no path by way of radicals, or of the solid's own electrons and holes, was searched.", "structures_and_vibrations": "B3LYP-D4 in PySCF, in a C-PCM continuum of water with SMD's radii (but at least 2 Å for metals), then converged the lowest candidates, followed each saddle downhill to both its ends by relaxations in short steps, and gave the vibrations, by differences of its forces. Its basis is def2-SVP on H to F, and def2-TZVP on heavier atoms without the main groups' f functions, with diffuse functions on N, chalcogens and halogens. Every structure, vibration and energy here is from DFT or beyond. ", "energies": "Final energies are single points by PySCF, in the def2-TZVPD basis with density fitting, in SMD's continuum of water at 25 °C, with SMD18's radii for Br and I and at least 2 Å for each metal. Elements past Kr have def2's scalar-relativistic core potentials, and there is no other relativity, no spin–orbit coupling and no counterpoise correction. The second continuum is C-PCM, with 1.2 times the van der Waals radii (1.32 Å for H, and at least 2.4 Å for metals) and no surface tensions. The values in a vacuum are on the same structures. There most ions with two or more negative charges don't bind their last electrons, which only the basis holds in. CCSD(T) is a composite estimate of its basis limit in a vacuum, with ωB97M-V's solvation energy added: Hartree–Fock in quadruple zeta, MP2's correlation extrapolated from triple and quadruple zeta (both by PySCF), and Psi4's DLPNO-CCSD(T) less its local MP2 in triple zeta, with its normal cut-offs, but for a tight one on pairs and looser ones on triples. The bases are jun-cc-pV(n+d)Z for H, B to F and Al to Cl, cc-pwCVnZ for the d block, and aug-cc-pwCVnZ less its highest diffuse shell for the heavier p block, with core potentials from Cu on. The d block's outer cores and the heavier p block's d shells are correlated, and other cores are frozen. On 14 small reactions of ours, the local approximation was 0.014 eV (0.6% of their mean size) from canonical CCSD(T) on average, and at most 0.04 eV (3%), and bound every complex a little too weakly.", "charges_and_bond_orders": "Charges, Wiberg's bond orders (both in intrinsic atomic orbitals) and frontier levels are ωB97M-V's in SMD. Atoms are numbered by their lines in that point's own structure, and angles are in degrees.", "free_energies": "A free energy adds to each method's energy the zero-point and thermal terms of a rigid rotor and harmonic oscillator, with Grimme's free-rotor entropy for soft modes, at 1 mol/L. Each state is the lowest arrangement that was found for it, with no symmetry number or entropy of conformers, so values are for one bond. Changes of conformer and of hydrogen bonds, the moves of protons away from an intermediate's centre or within the reactants' and products' complexes, and a metal's uptake of water are all taken to be fast.", "barriers_and_rates": "The barrier is the largest rise in free energy along the path, from the separate reactants, their complex, or any intermediate that is reached before that rise's top. B3LYP-D4, with estimated thermal terms, judges which minima off the path are so reached. But where such a minimum seemed deep enough to raise the barrier, and its way in lay within about 30 kJ/mol of that top, ωB97M-V at 25 °C settles it for all methods. Every method's barrier is along the path that is lowest by ωB97M-V, which needn't be its own lowest. Rates are Eyring's, with no tunnelling or recrossing. The continuum is that of pure water at 25 °C at every temperature, which is a rough stand-in for a hot or concentrated bath, and its own entropy is counted in the energy. Bringing molecules together costs a gas's entropy here, so a barrier from the separate reactants probably grows too fast with temperature, by roughly 15 kJ/mol in 100 K, and these rates give no reliable activation energy."}, "known_errors": "These calculations missed their check against measurements, in every method. On 31 measured rates of molecules in water, ωB97M-V's barriers are 13 kJ/mol (17%) off on average, which is over a hundredfold in rate. It orders 49 of 53 clearly different pairs of molecules' rates rightly, but its differences are about as far off as the measured ones are large. Against 19 etch rates of Si, Ge and their compounds, each taken as one site's barrier, it's 27 kJ/mol (30%) off, and orders only 16 of 21 clear pairs rightly, so it doesn't predict selectivities. Its 22 activation energies are 30 kJ/mol (51%) too low on average. No molecule tested an oxidation, fluoride's attack on Si, or any bond of Si or Ge but Si–O, and nothing tested HfO₂, ZrO₂, a low-k film or any III–V compound but AlN. For Si–O bonds, ωB97M-V's barriers are 13 kJ/mol (19%) too high on average for four methylsiloxanes with H₃O⁺ and OH⁻, but 30 (30%) too low against six etch rates of silica. Water's own path also runs in such a bath, so a barrier above water's doesn't mean that this etchant slows the step. In our own tests, three new searches in place of the one, with an earlier and less thorough way of following them up, moved 102 barriers by 4 kJ/mol (6%) on average, 13 of them by over 10, and by at most 26. Converging and vibrating the structures again in a triple-zeta basis on every atom moved 21 smaller cases' barriers by 1.2 kJ/mol (1.4%) on average, and by at most 4. The forces leave out the grid's response. Adding it, on a finer grid, moved 34 structures' free energies by 0.3 kJ/mol on average (0.4% of a typical barrier), and by at most 3.", "separate_reactants": {"about": "The zero of every level is the cluster alone at 1 mol/L, and the etchant together with its waters at 1 mol/L, each in the continuum. That leaves out the coming together of HSO₄⁻ and H₃O⁺ from a dilute bath, whose free energy is +13 kJ/mol by ωB97M-V at 1 mol/L, from three waters round each.", "cluster": {"centre": "Si2", "centre's_charge": 1.96, "centre's_neighbours": [{"atoms": "Si2–O7", "group": "O(Si), which leaves", "length_ang": 1.622, "bond_order": 0.72, "charge": -1.02, "hydrogen_bonds_accepted": 0}, {"atoms": "Si2–O1", "group": "OH", "length_ang": 1.63, "bond_order": 0.76, "charge": -0.91, "hydrogen_bonds_accepted": 0, "angle_from_the_leaving_atom": 111}, {"atoms": "Si2–O3", "group": "O(Si)", "length_ang": 1.622, "bond_order": 0.72, "charge": -1.02, "hydrogen_bonds_accepted": 0, "angle_from_the_leaving_atom": 109}, {"atoms": "Si2–O5", "group": "O(Si)", "length_ang": 1.616, "bond_order": 0.73, "charge": -1.02, "hydrogen_bonds_accepted": 0, "angle_from_the_leaving_atom": 110}], "highest_filled_eV": -11.045, "lowest_empty_eV": 0.694}, "etchant_with_its_waters": {"molecules": "HSO₄⁻ + H₃O⁺ + 3 H₂O", "highest_filled_eV": -10.392}}, "mechanism": "associative: the centre takes a new group, and the bond breaks afterwards", "lowest_path_found": [{"point": "the reactants' complex", "molecules": "Si₄H₁₀O₄ + HSO₄⁻ + H₃O⁺ + 3 H₂O", "free_energy_at_25_C_kJ_per_mol": {"ωB97M-V": 31.0, "PBE0-D3(BJ)": 28.5, "r²SCAN-D4": 26.9}, "energy_without_thermal_terms_by_ωB97M-V_kJ_per_mol": -38.4, "centre": "Si2", "centre's_charge": 1.94, "centre's_neighbours": [{"atoms": "Si2–O7", "group": "O(Si), which leaves", "length_ang": 1.614, "bond_order": 0.75, "charge": -1.01, "hydrogen_bonds_accepted": 0}, {"atoms": "Si2–O1", "group": "OH", "length_ang": 1.636, "bond_order": 0.74, "charge": -0.88, "hydrogen_bonds_accepted": 1, "angle_from_the_leaving_atom": 106}, {"atoms": "Si2–O3", "group": "O(Si)", "length_ang": 1.608, "bond_order": 0.76, "charge": -1.01, "hydrogen_bonds_accepted": 0, "angle_from_the_leaving_atom": 111}, {"atoms": "Si2–O5", "group": "O(Si)", "length_ang": 1.636, "bond_order": 0.7, "charge": -1.01, "hydrogen_bonds_accepted": 1, "angle_from_the_leaving_atom": 109}]}, {"point": "saddle 1", "what": "Between the two ends of its descents, Si2–O9 forms.", "unstable_mode_per_cm": "99i", "that_mode_mostly_changes": ["Si2–O9"], "free_energy_at_25_C_kJ_per_mol": {"ωB97M-V": 71.2, "PBE0-D3(BJ)": 77.6, "r²SCAN-D4": 73.3, "LC-ωPBE-D3(BJ)": 74.2}, "energy_without_thermal_terms_by_ωB97M-V_kJ_per_mol": -4.8, "centre": "Si2", "centre's_charge": 1.89, "centre's_neighbours": [{"atoms": "Si2–O7", "group": "O(Si), which leaves", "length_ang": 1.709, "bond_order": 0.59, "charge": -0.99, "hydrogen_bonds_accepted": 1}, {"atoms": "Si2–O1", "group": "OH", "length_ang": 1.652, "bond_order": 0.72, "charge": -0.86, "hydrogen_bonds_accepted": 1, "angle_from_the_leaving_atom": 99}, {"atoms": "Si2–O3", "group": "O(Si)", "length_ang": 1.626, "bond_order": 0.73, "charge": -1.0, "hydrogen_bonds_accepted": 0, "angle_from_the_leaving_atom": 98}, {"atoms": "Si2–O5", "group": "O(Si)", "length_ang": 1.624, "bond_order": 0.73, "charge": -1.01, "hydrogen_bonds_accepted": 0, "angle_from_the_leaving_atom": 100}, {"atoms": "Si2–O9", "group": "OH₂", "length_ang": 2.265, "bond_order": 0.22, "charge": -0.72, "hydrogen_bonds_accepted": 0, "angle_from_the_leaving_atom": 179}]}, {"point": "intermediate 1", "what": "an adduct", "molecules": "Si₄H₁₂O₅ + HSO₄⁻ + H₃O⁺ + 2 H₂O", "free_energy_at_25_C_kJ_per_mol": {"ωB97M-V": 69.2, "PBE0-D3(BJ)": 73.2, "r²SCAN-D4": 68.4, "LC-ωPBE-D3(BJ)": 69.4}, "energy_without_thermal_terms_by_ωB97M-V_kJ_per_mol": -8.7, "centre": "Si2", "centre's_charge": 1.88, "centre's_neighbours": [{"atoms": "Si2–O7", "group": "O(Si), which leaves", "length_ang": 1.748, "bond_order": 0.55, "charge": -0.98, "hydrogen_bonds_accepted": 1}, {"atoms": "Si2–O1", "group": "OH", "length_ang": 1.666, "bond_order": 0.7, "charge": -0.86, "hydrogen_bonds_accepted": 1, "angle_from_the_leaving_atom": 95}, {"atoms": "Si2–O3", "group": "O(Si)", "length_ang": 1.64, "bond_order": 0.7, "charge": -1.01, "hydrogen_bonds_accepted": 0, "angle_from_the_leaving_atom": 94}, {"atoms": "Si2–O5", "group": "O(Si)", "length_ang": 1.637, "bond_order": 0.71, "charge": -1.01, "hydrogen_bonds_accepted": 0, "angle_from_the_leaving_atom": 96}, {"atoms": "Si2–O9", "group": "OH₂", "length_ang": 2.0, "bond_order": 0.34, "charge": -0.7, "hydrogen_bonds_accepted": 0, "angle_from_the_leaving_atom": 179}]}, {"point": "saddle 2", "what": "Between the two ends of its descents, H33 moves from O15 to O7.", "unstable_mode_per_cm": "528i", "that_mode_mostly_changes": ["O15–H33", "O7–H33"], "free_energy_at_25_C_kJ_per_mol": {"ωB97M-V": 66.8, "PBE0-D3(BJ)": 67.8, "r²SCAN-D4": 62.7, "LC-ωPBE-D3(BJ)": 62.2}, "energy_without_thermal_terms_by_ωB97M-V_kJ_per_mol": 4.0, "note": "By ωB97M-V, with the thermal terms, it lies under a neighbouring minimum, and so is no barrier from that side.", "centre": "Si2", "centre's_charge": 1.88, "centre's_neighbours": [{"atoms": "Si2–O7", "group": "OH(Si), which leaves", "length_ang": 1.84, "bond_order": 0.46, "charge": -0.9, "hydrogen_bonds_accepted": 0}, {"atoms": "Si2–O1", "group": "OH", "length_ang": 1.673, "bond_order": 0.69, "charge": -0.85, "hydrogen_bonds_accepted": 1, "angle_from_the_leaving_atom": 90}, {"atoms": "Si2–O3", "group": "O(Si)", "length_ang": 1.64, "bond_order": 0.69, "charge": -1.01, "hydrogen_bonds_accepted": 0, "angle_from_the_leaving_atom": 89}, {"atoms": "Si2–O5", "group": "O(Si)", "length_ang": 1.632, "bond_order": 0.72, "charge": -1.01, "hydrogen_bonds_accepted": 0, "angle_from_the_leaving_atom": 93}, {"atoms": "Si2–O9", "group": "OH₂", "length_ang": 1.847, "bond_order": 0.44, "charge": -0.71, "hydrogen_bonds_accepted": 0, "angle_from_the_leaving_atom": 178}], "other_changing_bonds": [{"atoms": "O7–H33", "length_ang": 1.198, "bond_order": 0.42}, {"atoms": "O15–H33", "length_ang": 1.22, "bond_order": 0.41}]}, {"point": "intermediate 2", "what": "an adduct", "molecules": "Si₄H₁₃O₅⁺ + HSO₄⁻ + 3 H₂O", "free_energy_at_25_C_kJ_per_mol": {"ωB97M-V": 66.1, "PBE0-D3(BJ)": 68.4, "r²SCAN-D4": 65.3, "LC-ωPBE-D3(BJ)": 62.6}, "energy_without_thermal_terms_by_ωB97M-V_kJ_per_mol": 0.1, "centre": "Si2", "centre's_charge": 1.89, "centre's_neighbours": [{"atoms": "Si2–O7", "group": "OH(Si), which leaves", "length_ang": 1.897, "bond_order": 0.4, "charge": -0.85, "hydrogen_bonds_accepted": 0}, {"atoms": "Si2–O1", "group": "OH", "length_ang": 1.665, "bond_order": 0.7, "charge": -0.85, "hydrogen_bonds_accepted": 1, "angle_from_the_leaving_atom": 89}, {"atoms": "Si2–O3", "group": "O(Si)", "length_ang": 1.635, "bond_order": 0.7, "charge": -1.01, "hydrogen_bonds_accepted": 0, "angle_from_the_leaving_atom": 87}, {"atoms": "Si2–O5", "group": "O(Si)", "length_ang": 1.628, "bond_order": 0.72, "charge": -1.01, "hydrogen_bonds_accepted": 0, "angle_from_the_leaving_atom": 91}, {"atoms": "Si2–O9", "group": "OH₂", "length_ang": 1.816, "bond_order": 0.47, "charge": -0.71, "hydrogen_bonds_accepted": 0, "angle_from_the_leaving_atom": 179}]}, {"point": "saddle 3", "what": "Between the two ends of its descents, Si2–O7 breaks and H29 moves from O9 to O15.", "unstable_mode_per_cm": "485i", "that_mode_mostly_changes": ["O9–H29", "O15–H29"], "free_energy_at_25_C_kJ_per_mol": {"ωB97M-V": 73.6, "PBE0-D3(BJ)": 73.1, "r²SCAN-D4": 67.9, "LC-ωPBE-D3(BJ)": 70.0}, "energy_without_thermal_terms_by_ωB97M-V_kJ_per_mol": 9.5, "centre": "Si2", "centre's_charge": 1.89, "centre's_neighbours": [{"atoms": "Si2–O7", "group": "OH(Si), which leaves", "length_ang": 1.965, "bond_order": 0.35, "charge": -0.83, "hydrogen_bonds_accepted": 0}, {"atoms": "Si2–O1", "group": "OH", "length_ang": 1.652, "bond_order": 0.73, "charge": -0.88, "hydrogen_bonds_accepted": 1, "angle_from_the_leaving_atom": 89}, {"atoms": "Si2–O3", "group": "O(Si)", "length_ang": 1.642, "bond_order": 0.69, "charge": -1.01, "hydrogen_bonds_accepted": 0, "angle_from_the_leaving_atom": 84}, {"atoms": "Si2–O5", "group": "O(Si)", "length_ang": 1.628, "bond_order": 0.71, "charge": -1.01, "hydrogen_bonds_accepted": 0, "angle_from_the_leaving_atom": 89}, {"atoms": "Si2–O9", "group": "OH", "length_ang": 1.778, "bond_order": 0.51, "charge": -0.77, "hydrogen_bonds_accepted": 1, "angle_from_the_leaving_atom": 179}], "other_changing_bonds": [{"atoms": "O9–H29", "length_ang": 1.211, "bond_order": 0.41}, {"atoms": "O15–H29", "length_ang": 1.2, "bond_order": 0.42}]}, {"point": "the products' complex", "molecules": "Si₃H₈O₄ + HSO₄⁻ + SiH₄O + H₃O⁺ + 2 H₂O", "free_energy_at_25_C_kJ_per_mol": {"ωB97M-V": 43.5, "PBE0-D3(BJ)": 38.0, "r²SCAN-D4": 37.6, "LC-ωPBE-D3(BJ)": 43.8}, "energy_without_thermal_terms_by_ωB97M-V_kJ_per_mol": -28.9, "centre": "Si2", "centre's_charge": 1.95, "centre's_neighbours": [{"atoms": "Si2–O7", "group": "OH(Si), which leaves", "length_ang": 3.593, "bond_order": 0, "charge": -0.89, "hydrogen_bonds_accepted": 1}, {"atoms": "Si2–O1", "group": "OH", "length_ang": 1.636, "bond_order": 0.74, "charge": -0.9, "hydrogen_bonds_accepted": 1}, {"atoms": "Si2–O3", "group": "O(Si)", "length_ang": 1.613, "bond_order": 0.75, "charge": -1.01, "hydrogen_bonds_accepted": 0}, {"atoms": "Si2–O5", "group": "O(Si)", "length_ang": 1.612, "bond_order": 0.75, "charge": -1.01, "hydrogen_bonds_accepted": 0}, {"atoms": "Si2–O9", "group": "OH", "length_ang": 1.646, "bond_order": 0.71, "charge": -0.88, "hydrogen_bonds_accepted": 1}]}], "barrier": {"at_25_C_kJ_per_mol": {"ωB97M-V": 73.6, "PBE0-D3(BJ)": 77.6, "r²SCAN-D4": 73.3, "LC-ωPBE-D3(BJ)": 74.2, "ωB97M-V in C-PCM": 71.9}, "range_over_the_methods_kJ_per_mol": 5.7, "that_range_as_percent_of_ωB97M-V's_barrier": 8, "by_ωB97M-V_it_runs": "from the separate reactants to saddle 3", "its_parts_by_ωB97M-V_kJ_per_mol": {"energy_in_a_vacuum": -30.1, "the_continuum": 39.6, "zero_point_energy": 2.2, "thermal_enthalpy": -3.4, "minus_T_times_entropy": 65.3}, "the_same_rise_by_the_structures'_B3LYP-D4_kJ_per_mol": 75.2}, "rates": [{"celsius": 25, "barrier_by_ωB97M-V_kJ_per_mol": 73.6, "log10_of_the_rate_per_second_with_1_mol_per_L_of_etchant_with_its_parts_together": {"ωB97M-V": -0.1, "PBE0-D3(BJ)": -0.8, "r²SCAN-D4": 0.0, "LC-ωPBE-D3(BJ)": -0.2, "ωB97M-V in C-PCM": 0.2}}, {"celsius": 80, "barrier_by_ωB97M-V_kJ_per_mol": 85.5, "log10_of_the_rate_per_second_with_1_mol_per_L_of_etchant_with_its_parts_together": {"ωB97M-V": 0.2, "PBE0-D3(BJ)": -0.3, "r²SCAN-D4": 0.3, "LC-ωPBE-D3(BJ)": 0.2, "ωB97M-V in C-PCM": 0.5}}, {"celsius": 160, "barrier_by_ωB97M-V_kJ_per_mol": 102.8, "log10_of_the_rate_per_second_with_1_mol_per_L_of_etchant_with_its_parts_together": {"ωB97M-V": 0.6, "PBE0-D3(BJ)": 0.1, "r²SCAN-D4": 0.7, "LC-ωPBE-D3(BJ)": 0.6, "ωB97M-V in C-PCM": 0.8}}], "another_path": {"mechanism": "associative: the centre takes a new group, and the bond breaks afterwards", "points": ["the reactants' complex", "saddle 1", "intermediate 1", {"point": "saddle 4", "what": "Between the two ends of its descents, Si2–O7 breaks, H29 moves from O9 to O16 and H33 moves from O15 to O7.", "unstable_mode_per_cm": "81i", "that_mode_mostly_changes": ["Si2–O7"], "free_energy_at_25_C_kJ_per_mol": {"ωB97M-V": 78.2, "PBE0-D3(BJ)": 81.4, "r²SCAN-D4": 75.6, "LC-ωPBE-D3(BJ)": 77.7}, "energy_without_thermal_terms_by_ωB97M-V_kJ_per_mol": 10.9, "centre": "Si2", "centre's_charge": 1.89, "centre's_neighbours": [{"atoms": "Si2–O7", "group": "OH(Si), which leaves", "length_ang": 2.13, "bond_order": 0.27, "charge": -0.85, "hydrogen_bonds_accepted": 0}, {"atoms": "Si2–O1", "group": "OH", "length_ang": 1.65, "bond_order": 0.72, "charge": -0.86, "hydrogen_bonds_accepted": 1, "angle_from_the_leaving_atom": 85}, {"atoms": "Si2–O3", "group": "O(Si)", "length_ang": 1.635, "bond_order": 0.7, "charge": -1.0, "hydrogen_bonds_accepted": 0, "angle_from_the_leaving_atom": 82}, {"atoms": "Si2–O5", "group": "O(Si)", "length_ang": 1.626, "bond_order": 0.73, "charge": -1.01, "hydrogen_bonds_accepted": 0, "angle_from_the_leaving_atom": 85}, {"atoms": "Si2–O9", "group": "OH", "length_ang": 1.733, "bond_order": 0.57, "charge": -0.82, "hydrogen_bonds_accepted": 1, "angle_from_the_leaving_atom": 178}], "other_changing_bonds": [{"atoms": "O7–H33", "length_ang": 1.024, "bond_order": 0.65}, {"atoms": "O9–H29", "length_ang": 1.4, "bond_order": 0.26}, {"atoms": "O15–H33", "length_ang": 1.548, "bond_order": 0.18}, {"atoms": "O16–H29", "length_ang": 1.076, "bond_order": 0.57}], "other_imaginary_modes_counted_as_real_per_cm": ["4i"]}, "the products' complex"], "barrier_at_25_C_kJ_per_mol": {"ωB97M-V": 78.2, "PBE0-D3(BJ)": 81.4, "r²SCAN-D4": 75.6, "LC-ωPBE-D3(BJ)": 77.7, "ωB97M-V in C-PCM": 76.9}}, "net_reaction": {"about": "That bond's reaction with the neutral reagent, between separate molecules in the continuum with no explicit water, each at 1 mol/L but for water, which is pure. Against eight measured equilibria, ωB97M-V's net reactions are 28 kJ/mol (109%) too favourable for the four in which HF replaces a borate's OH, and 6 (47%) off on average for the rest.", "smiles": "O + O[Si](O[SiH3])(O[SiH3])O[SiH3] >> O[SiH3] + O[Si](O)(O[SiH3])O[SiH3]", "free_energy_at_25_C_kJ_per_mol": {"ωB97M-V": 3.9, "PBE0-D3(BJ)": 5.3, "r²SCAN-D4": 3.0, "LC-ωPBE-D3(BJ)": 7.3, "CCSD(T)": 6.0}, "energy_without_thermal_terms_by_ωB97M-V_kJ_per_mol": 19.4}, "other_saddles_or_held_points": {"about": "These are the structures' own B3LYP-D4 energies, with no thermal terms, above the reactants' complex. None is on the paths above.", "list": [{"between": ["the products' complex", "an adduct"], "is_a_saddle": true, "energy_kJ_per_mol": 64.1, "changing_bonds_ang": ["Si–O 2.24"]}, {"between": ["the products' complex", "an adduct"], "is_a_saddle": true, "energy_kJ_per_mol": 65.5, "changing_bonds_ang": ["Si–O 1.90", "O–H 1.22", "O–H 1.20"]}, {"between": ["intermediate 2", "an adduct"], "is_a_saddle": true, "energy_kJ_per_mol": 70.3, "changing_bonds_ang": ["O–H 1.22", "O–H 1.20"]}, {"between": ["intermediate 1", "an adduct"], "is_a_saddle": true, "energy_kJ_per_mol": 73.7, "changing_bonds_ang": ["O–H 1.20", "O–H 1.21"]}]}, "starts_in_the_search": 9449, "series": ["Si–OSiH₃, with OH or OSiH₃ on the centre, in which what changes is the number of OSiH₃ groups on the centre", "Si(OSiH₃)₂R–OSiH₃, in which what changes is the group R on the centre", "Si(OH)–OSiH₃, with OSiH₃ or NHSiH₃ on the centre, in which what changes is the number of NHSiH₃ groups on the centre", "M(OSiH₃)₂(OH)–OSiH₃, in which what changes is the element M", "Si(OSiH₃)₂(OH)–OSiH₃ with each etchant"], "structures_ang": {"the separate cluster": ["O -2.136 1.673 -0.412", "Si -0.853 0.694 -0.181", "O -0.679 -0.334 -1.424", "Si -0.400 -1.881 -1.924", "O -1.164 -0.119 1.180", "Si -0.639 -0.753 2.608", "O 0.509 1.562 -0.025", "Si 2.131 1.660 -0.311", "H -2.162 2.243 -1.194", "H -0.120 -2.741 -0.749", "H 0.766 -1.879 -2.837", "H -1.598 -2.378 -2.639", "H -0.802 -2.225 2.562", "H 0.788 -0.408 2.813", "H -1.459 -0.191 3.706", "H 2.403 2.894 -1.083", "H 2.575 0.473 -1.080", "H 2.839 1.712 0.989"], "the reactants' complex": ["O 0.764 -0.451 1.189", "Si -0.614 0.365 1.521", "O -0.317 1.807 2.168", "Si 0.648 2.982 2.808", "O -1.485 0.575 0.153", "Si -2.196 1.812 -0.710", "O -1.456 -0.561 2.541", "Si -2.444 -1.869 2.740", "O 2.538 -1.947 -1.717", "O 0.724 1.502 -1.934", "S 2.159 1.749 -1.319", "O 3.092 1.929 -2.421", "O 1.981 2.905 -0.464", "O 2.486 0.522 -0.544", "O 0.671 -2.703 -0.150", "O -1.434 -1.846 -1.378", "O 0.428 -0.743 -3.174", "H 1.437 -0.031 0.577", "H 0.456 4.228 2.036", "H 2.064 2.552 2.761", "H 0.238 3.197 4.216", "H -3.577 1.989 -0.201", "H -1.442 3.069 -0.533", "H -2.242 1.399 -2.127", "H -3.497 -1.859 1.697", "H -1.643 -3.111 2.629", "H -3.053 -1.774 4.084", "H 1.204 -1.290 -2.936", "H 2.722 -1.060 -1.322", "H -0.187 -2.515 -0.668", "H -0.317 -1.165 -2.693", "H 1.452 -2.515 -0.797", "H 0.715 -1.936 0.507", "H -2.257 -2.351 -1.475", "H -1.651 -1.054 -0.844", "H 0.648 0.613 -2.442", "H 3.385 -2.415 -1.779"], "saddle 1": ["O 0.717 -0.084 -1.183", "Si 0.115 0.928 -0.024", "O 0.482 2.510 -0.098", "Si -0.101 3.984 -0.555", "O -1.313 0.507 0.624", "Si -1.920 -0.148 2.011", "O 1.162 0.505 1.259", "Si 2.037 1.491 2.273", "O -1.275 1.462 -1.731", "O -0.363 -2.349 -1.980", "S -1.100 -3.200 -0.857", "O -0.112 -3.449 0.209", "O -2.217 -2.391 -0.374", "O -1.489 -4.413 -1.546", "O 1.771 -2.035 1.208", "O -3.278 -0.326 -1.871", "O 3.160 -1.369 -0.876", "H 1.638 -0.414 -1.062", "H -1.512 4.144 -0.132", "H 0.737 4.996 0.129", "H 0.016 4.162 -2.021", "H -3.353 -0.436 1.786", "H -1.196 -1.380 2.389", "H -1.788 0.843 3.109", "H 3.095 2.210 1.526", "H 1.147 2.464 2.947", "H 2.658 0.597 3.278", "H -0.844 1.432 -2.599", "H -2.033 0.817 -1.789", "H -0.019 -1.464 -1.643", "H 0.981 -2.564 0.832", "H 2.425 -1.933 0.440", "H 1.460 -1.083 1.362", "H -2.956 -1.083 -1.330", "H -4.073 -0.012 -1.415", "H 3.343 -2.014 -1.580", "H 3.999 -0.906 -0.717"], "intermediate 1": ["O 0.689 -0.119 -1.223", "Si 0.003 0.933 -0.128", "O 0.462 2.507 -0.137", "Si -0.068 4.029 -0.479", "O -1.381 0.498 0.630", "Si -1.847 -0.154 2.070", "O 1.075 0.503 1.185", "Si 1.957 1.522 2.152", "O -1.238 1.389 -1.629", "O -0.351 -2.400 -2.003", "S -1.106 -3.231 -0.877", "O -0.139 -3.458 0.211", "O -2.234 -2.414 -0.432", "O -1.484 -4.457 -1.550", "O 1.706 -1.990 1.234", "O -3.172 -0.325 -1.948", "O 3.162 -1.390 -0.827", "H 1.599 -0.440 -1.037", "H -1.447 4.224 0.029", "H 0.851 4.971 0.199", "H -0.037 4.274 -1.941", "H -3.298 -0.429 1.983", "H -1.113 -1.403 2.372", "H -1.600 0.822 3.161", "H 3.031 2.201 1.391", "H 1.088 2.532 2.800", "H 2.571 0.664 3.194", "H -0.814 1.475 -2.498", "H -2.008 0.739 -1.751", "H -0.014 -1.506 -1.676", "H 0.934 -2.536 0.853", "H 2.388 -1.927 0.490", "H 1.387 -1.020 1.320", "H -2.904 -1.103 -1.404", "H -4.004 -0.016 -1.559", "H 3.362 -2.042 -1.518", "H 3.995 -0.921 -0.657"], "saddle 2": ["O 1.051 -0.262 -0.901", "Si 0.126 0.645 0.160", "O 0.535 2.205 0.457", "Si 0.033 3.757 0.208", "O -1.214 0.008 0.838", "Si -1.810 -0.826 2.123", "O 1.200 0.125 1.559", "Si 1.870 1.166 2.699", "O -0.921 1.143 -1.278", "O 0.153 -2.358 -2.226", "S -0.483 -3.408 -1.210", "O 0.528 -3.656 -0.174", "O -1.686 -2.782 -0.659", "O -0.747 -4.568 -2.039", "O 1.778 -2.220 1.658", "O -2.784 -0.559 -1.827", "O 0.318 1.954 -3.432", "H 1.902 -0.580 -0.563", "H 0.253 4.145 -1.206", "H -1.403 3.893 0.545", "H 0.843 4.620 1.096", "H -3.214 -1.182 1.820", "H -1.025 -2.051 2.388", "H -1.773 0.039 3.329", "H 2.910 2.023 2.094", "H 0.811 1.979 3.331", "H 2.487 0.269 3.704", "H -0.443 1.432 -2.118", "H -1.664 0.493 -1.533", "H 0.465 -1.530 -1.747", "H 1.270 -2.726 0.955", "H 2.720 -2.324 1.444", "H 1.489 -1.036 1.617", "H -2.892 -0.718 -2.778", "H -2.440 -1.407 -1.457", "H 0.631 2.860 -3.279", "H 1.124 1.439 -3.599"], "intermediate 2": ["O 1.023 -0.232 -0.993", "Si 0.098 0.616 0.101", "O 0.406 2.204 0.337", "Si -0.229 3.712 0.110", "O -1.045 -0.140 0.981", "Si -1.559 -0.571 2.481", "O 1.403 0.263 1.431", "Si 2.270 1.421 2.314", "O -1.130 0.931 -1.199", "O 0.193 -2.310 -2.395", "S -0.119 -3.470 -1.343", "O 1.067 -3.586 -0.488", "O -1.296 -3.035 -0.586", "O -0.351 -4.632 -2.178", "O 1.881 -2.167 1.677", "O -2.851 -0.954 -1.464", "O -0.289 1.779 -3.501", "H 1.913 -0.489 -0.706", "H -1.615 3.762 0.630", "H 0.630 4.656 0.858", "H -0.221 4.054 -1.332", "H -3.001 -0.889 2.387", "H -0.817 -1.761 2.960", "H -1.350 0.551 3.428", "H 3.112 2.224 1.407", "H 1.330 2.264 3.076", "H 3.112 0.622 3.232", "H -0.797 1.241 -2.105", "H -1.839 0.202 -1.338", "H 0.482 -1.477 -1.914", "H 1.537 -2.659 0.887", "H 1.403 -2.533 2.439", "H 1.620 -0.769 1.572", "H -3.109 -1.105 -2.386", "H -2.351 -1.762 -1.195", "H 0.525 1.325 -3.774", "H -0.035 2.712 -3.410"], "saddle 3": ["O 0.962 -0.842 0.976", "Si -0.096 0.424 0.897", "O -0.923 0.883 2.240", "Si -0.992 2.125 3.325", "O -0.490 1.053 -0.552", "Si -1.494 1.237 -1.834", "O -1.564 -0.868 0.701", "Si -2.895 -1.020 1.733", "O 1.209 1.617 1.091", "O 0.224 -3.446 0.303", "S -0.290 -3.510 -1.066", "O -1.226 -2.392 -1.319", "O 0.940 -3.283 -2.039", "O -0.820 -4.795 -1.462", "O 2.038 2.830 -0.820", "O 2.433 -1.252 -1.290", "O 2.427 1.101 -2.708", "H 0.618 -1.761 0.935", "H -2.144 1.853 4.213", "H -1.191 3.412 2.620", "H 0.255 2.182 4.124", "H -1.691 2.687 -2.068", "H -2.805 0.596 -1.576", "H -0.867 0.626 -3.029", "H -3.671 0.235 1.745", "H -2.447 -1.399 3.087", "H -3.696 -2.111 1.133", "H 1.917 1.415 1.722", "H 1.647 2.222 0.138", "H 2.895 3.240 -0.616", "H -1.501 -1.482 -0.108", "H 1.702 1.078 -3.352", "H 2.195 2.172 -1.583", "H 3.343 -1.554 -1.138", "H 1.510 -2.490 -1.760", "H 2.410 0.220 -2.260", "H 2.078 -1.005 -0.402"], "the products' complex": ["O 0.957 0.408 -0.477", "Si 0.385 1.152 0.863", "O 0.111 2.698 0.491", "Si 0.454 4.035 -0.415", "O 1.414 0.984 2.092", "Si 2.814 0.458 2.786", "O -2.848 0.545 -0.582", "Si -3.032 1.753 -1.715", "O -1.032 0.482 1.366", "O -0.410 -0.289 -2.624", "S -0.869 -1.806 -2.509", "O 0.324 -2.616 -2.300", "O -1.767 -1.856 -1.326", "O -1.570 -2.055 -3.747", "O 2.257 -1.837 -0.397", "O -1.173 -2.114 1.199", "O 1.122 -3.106 1.832", "H 1.527 -0.426 -0.378", "H 1.506 4.824 0.269", "H 0.926 3.626 -1.757", "H -0.783 4.838 -0.531", "H 2.559 -0.835 3.463", "H 3.853 0.281 1.744", "H 3.248 1.470 3.774", "H -3.956 2.741 -1.115", "H -1.737 2.410 -2.010", "H -3.598 1.193 -2.965", "H -1.801 0.614 0.746", "H -1.099 -1.124 1.407", "H 0.103 0.014 -1.808", "H 1.979 -2.306 0.419", "H 1.705 -2.239 -1.100", "H -2.550 -0.343 -0.899", "H -1.324 -2.146 0.200", "H -0.276 -2.547 1.434", "H 1.167 -4.076 1.861", "H 1.414 -2.805 2.710"], "saddle 4": ["O 0.792 -0.198 -1.067", "Si -0.210 0.879 -0.320", "O 0.357 2.384 -0.027", "Si 0.021 3.957 -0.400", "O -1.489 0.341 0.528", "Si -1.996 -0.211 1.992", "O 0.917 0.438 1.434", "Si 1.759 1.578 2.325", "O -1.170 1.202 -1.725", "O -0.150 -2.379 -2.153", "S -1.055 -3.248 -1.180", "O -0.308 -3.448 0.058", "O -2.283 -2.464 -0.941", "O -1.300 -4.465 -1.929", "O 1.540 -2.048 1.582", "O -3.034 -0.362 -2.175", "O 3.278 -0.998 -0.315", "H 1.685 -0.427 -0.708", "H -1.380 4.279 -0.039", "H 0.952 4.796 0.386", "H 0.228 4.195 -1.849", "H -3.451 -0.461 1.875", "H -1.309 -1.467 2.364", "H -1.758 0.812 3.038", "H 2.834 2.197 1.520", "H 0.821 2.604 2.824", "H 2.360 0.846 3.466", "H -0.684 1.400 -2.540", "H -2.234 0.339 -2.013", "H 0.198 -1.534 -1.717", "H 0.860 -2.524 1.054", "H 2.298 -1.947 0.969", "H 1.137 -0.554 1.563", "H -3.119 -0.519 -3.133", "H -2.755 -1.246 -1.737", "H 3.758 -1.421 -1.045", "H 3.886 -0.326 0.035"]}, "run_times": ["search by a learned potential (OrbMol-v2) plus a model of solvation (37 atoms): 963 s on 32 vCPUs (AMD EPYC).", "convergence of saddles, with the descents to their ends, by B3LYP-D4 in C-PCM water, in PySCF, 8 runs (37 atoms): 700 to 2,303 s each on 16 vCPUs (AMD EPYC, Intel Xeon).", "relaxation of the lowest candidates by B3LYP-D4 in C-PCM water, in PySCF, 4 runs (37 atoms): 974 to 1,068 s each on 16 vCPUs (AMD EPYC).", "vibrations by B3LYP-D4 in C-PCM water, in PySCF, 16 runs (37 atoms): 1,001 to 1,618 s each on 32 vCPUs (AMD EPYC, Intel Xeon).", "def2-TZVPD single points in PySCF, in four functionals in SMD water, and in ωB97M-V also in C-PCM and a vacuum, 12 runs (37 atoms): 759 to 1,305 s each on 16 vCPUs (AMD EPYC, Intel Xeon).", "search by a learned potential (OrbMol-v2) plus a model of solvation, 3 runs (15 to 19 atoms): 133 to 861 s each on 16 vCPUs (AMD EPYC).", "relaxation of the lowest candidates by B3LYP-D4 in C-PCM water, in PySCF, 2 runs (18 to 19 atoms): 231 to 395 s each on 8 vCPUs (AMD EPYC).", "vibrations by B3LYP-D4 in C-PCM water, in PySCF, 3 runs (15 to 19 atoms): 145 to 315 s each on 16 vCPUs (AMD EPYC).", "search by a learned potential (OrbMol-v2) plus a model of solvation, 2 runs (3 to 6 atoms): 10 to 18 s each on 4 vCPUs (AMD EPYC).", "relaxation of the lowest candidates by B3LYP-D4 in C-PCM water, in PySCF, 3 runs (3 to 15 atoms): 17 to 315 s each on 4 vCPUs (AMD EPYC, Intel Xeon).", "vibrations by B3LYP-D4 in C-PCM water, in PySCF, 2 runs (3 to 6 atoms): 7 to 21 s each on 4 vCPUs (AMD EPYC).", "def2-TZVPD single points in PySCF, in four functionals in SMD water, and in ωB97M-V also in C-PCM and a vacuum, 5 runs (3 to 19 atoms): 18 to 340 s each on 4 vCPUs (AMD EPYC)."]}